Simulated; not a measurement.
{"formula": "Y4InSe3", "space_group": "Cmmm", "property": "relaxed structure and formation energy", "method": {"name": "r²SCAN+rVV10", "program": "dft"}, "notes": ["A learned potential took the relaxation's first steps, and DFT finished it. No distortion of lower symmetry was looked for, except any that an order of spins or orbitals brings, so the crystal may be unstable against one.", "The hull is built from a list of measured and predicted phases of these elements, in the same method. Most of those were relaxed by a learned potential and then loosely by DFT, which in a few left the potential's cell as it was.", "In our tests the cohesive energies of 22 transition metals missed by 0.4 eV per atom on average, and a compound carries its elements' errors in proportion.", "The states at the Fermi level are averaged over about 0.1 eV.", "A label such as Y1 counts that element's sites, in the structure's order.", "The formation energy is relative to hcp Y (ferromagnetic in r²SCAN+rVV10, unlike the real metal; the moments lower that metal by about 40 meV per Y atom), fcc In and trigonal Se."], "values": {"formation_energy_eV_per_atom": -1.671, "energy_above_hull_meV_per_atom": 31, "cohesive_energy_eV_per_atom": 5.19, "band_gap_eV": 0.0, "states_at_fermi_level_per_eV_per_atom": 0.39, "unenhanced_sommerfeld_coefficient_mJ_per_K2_per_mol_of_atoms": 0.93, "density_g_per_cm3": 5.82, "volume_Å3_per_atom": 25.21, "magnetic_order": "none", "dimensions_of_bonding": 3, "is_polar": false, "nearest_neighbours_Å": {"Y–Se": 2.89, "Y–In": 2.94}, "neighbours": {"In": "6 Y (2 at 2.94 and 4 at 2.97 Å) [octahedron, angles 86 to 94°]", "Y1": "4 Se (2 at 2.89 and 2 at 2.95 Å) and 2 In at 2.97 Å [YSe₄, with angles of 89, 91 and 178°]", "Y2": "5 Se (4 at 2.93 and 1 at 2.95 Å) and 1 In at 2.94 Å", "Se1": "6 Y (4 at 2.89 and 2 at 2.95 Å)", "Se2": "6 Y (4 at 2.93 and 2 at 2.95 Å)"}, "lowest_mixture_of_other_formulas": [{"formula": "Y5InSe4", "space_group": "I4/m", "share_of_atoms": 0.833, "formation_energy_eV_per_atom": -1.77, "structure_is_from": "Alexandria"}, {"formula": "Y2InSe", "space_group": "Cmcm", "share_of_atoms": 0.167, "formation_energy_eV_per_atom": -1.352, "structure_is_from": "Alexandria"}], "energy_above_that_mixture_meV_per_atom": 30}, "structure": {"cell": {"a": 8.471, "b": 11.785, "c": 4.04}, "sites": [["In", "2a", 0, 0, 0], ["Y", "4h", 0.2568, 0, 0.5], ["Y", "4i", 0, 0.2499, 0], ["Se", "2b", 0.5, 0, 0], ["Se", "4f", 0.25, 0.25, 0.5]], "relaxed_in": "r²SCAN+rVV10", "before_relaxation": {"source": "a guess, made by putting other elements into a known structure and scaling its cell", "space_group": "Cmmm", "cell": {"a": 8.499, "b": 11.865, "c": 4.102}, "sites": [["In", "2a", 0, 0, 0], ["Y", "4h", 0.2592, 0, 0.5], ["Y", "4i", 0, 0.2519, 0], ["Se", "2b", 0.5, 0, 0], ["Se", "4f", 0.25, 0.25, 0.5]]}}, "notes_on_the_results": {"notes": ["Through its 4 Se, Y1 shares edges with 5 Y, and corners with 10 Y (Y–Se–Y 89 to 180°). Through its 5 Se, Y2 shares edges with 8 Y, and corners with 9 Y (Y–Se–Y 91 to 180°). That count leaves out In.", "The crystal lies 31 meV per atom above another structure of this formula, one from Alexandria in space group I4/mmm. That structure has a formation energy of −1.702 eV per atom and 25.2 Å³ per atom, and is listed with 8 atoms in its primitive cell. On its own mesh of k-points, that structure's gap is zero in r²SCAN+rVV10.", "No lower state came from starting with parallel spins."], "on_the_method": {"known_error": "On compounds with a large volume per atom in our tests, it missed measured formation enthalpies by 0.06 eV per atom and volumes by 1.7% on average. Its competing phases and elements may have used any of our builds. Put on one zero, their energies agreed within 0.13 meV per atom in nine of ten, but about one magnetic run in fifty ended in another state."}}, "run_times": {"relaxation_and_ground_state": ["The learned potential PET-MAD, first guess at the structure, which DFT may not use (8 atoms): 16 s on 4 vCPUs (AMD EPYC).", "r²SCAN+rVV10 single point, 5 runs (8 atoms): from 9 s (150 k-points, light settings) to 30 s (150 k-points, spin-polarised, light settings) on 4 vCPUs, summing to 82 s.", "r²SCAN+rVV10 relaxation, 2 runs (8 atoms): 9 s (225 k-points, 5 steps) and 12 s (432 k-points, 4 steps) on 16 vCPUs (AMD EPYC).", "r²SCAN+rVV10 single point with band energies (8 atoms, 240 k-points, bands at 185 k-points): 12 s on 16 vCPUs (AMD EPYC).", "Together these used 15 vCPU-minutes."]}}